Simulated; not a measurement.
{"title": "C (second layer) + Si (top layer) → C (top layer) + Si (second layer), on Si(001)-2×1, strained by +3.0% in its plane", "sort": "direct exchange between the top two layers", "process": "epitaxy on Si from the vapour, or its doping, pretreatment or contamination", "equation": "C (second layer) + Si (top layer) → C (top layer) + Si (second layer)", "surface": "Si(001)-2×1, strained by +3.0% in its plane: rows of dimers, eight to a cell. It is clean.", "series": [{"series": "direct exchange between the top two layers, as the strain changes (dopant: C; crystal: Si; face: (001)-2×1; cover: none)", "what_changes": "the strain", "here": "strained by +3.0% in its plane"}, {"series": "direct exchange between the top two layers, as the dopant changes (crystal: Si; face: (001)-2×1; cover: none; strain: strained by +3.0% in its plane)", "what_changes": "the dopant", "here": "C"}, {"series": "direct exchange between the top two layers, as the cover changes (dopant: C; crystal: Si; face: (001)-2×1; strain: strained by +3.0% in its plane)", "what_changes": "the cover", "here": "none"}], "method": {"slab": "The slab has 7 atomic layers, and was built, before its strain, at the bulk's r²SCAN+rVV10 lattice constants. Its lowest two layers are held, as is the underside's ending of H. The top's reconstruction and cover were chosen, and weren't tested against others. For this record DFT relaxed all but the 64 held atoms of the slab's 144 (Si₁₁₁CH₃₂), in a periodic cell of 15.84 by 15.84 Å at 90° (2.51 nm²) that is 22.5 Å high.", "dft": "Plane-wave PAW DFT in our DFT code, with a cutoff of 510 eV (around which the plane waves fade out), the single k-point (0.25, 0.25), Gaussian smearing of 0.02 eV and a dipole correction. Structures were converged on r²SCAN+rVV10's own forces, to 0.03 eV/Å unless a doubt says otherwise, by our optimiser, in which a learned potential only chooses the next point. Each energy is then a single point with a search for lower electronic states, magnetic ones included. The values in HSE06-D3(BJ), rev-vdW-DF2 and RPBE are such single points on r²SCAN+rVV10's structures, and not those methods' own minima or saddles. RPBE has no dispersion term, so can put a state that dispersion binds, as it does a large adsorbed molecule, far too high.", "search": "Paths were searched with the potential PET-MAD (PET-MAD-S 1.6, learned from r²SCAN without spin), with D3(BJ) added. It relaxed 32 chains of images to 2 given ends, and found 32 paths, repeats included. 5 of the lowest paths were then tried in DFT. The record gives one that runs downhill from the gas if there is one, and otherwise the lowest, preferring those without side reactions. Each saddle has a negative curvature in DFT, and was followed down on both sides. A lower path, or another reaction altogether, may exist.", "zero_point_terms": "They are harmonic, from the vibrations of 7 atoms at and around the reacting bonds, with all the others held. Each is for r²SCAN+rVV10's own states, and needn't suit a method whose value is between others. ", "warnings": "The optimiser's points go through the program's interface for dynamics, which can warn of a trajectory's energy whenever the search jumps to an unrelated structure. A real change of electronic state at a given structure shows against its single point, and is then listed as a doubt."}, "known_errors": ["This sort of step hasn't been checked against measurements. Where 17 of our saddles' energies from the gas were set against experiments, mostly for small molecules on silicon and metals, r²SCAN+rVV10 was off by 0.38 eV on average (70% of their mean size), and too low in 16. On the same structures the error was 0.30 eV (55%) in rev-vdW-DF2, 0.28 eV (51%) in RPBE.", "In 94 random steps of this kind, a second search with two to four times the tries found a path more than 0.1 eV lower, or one with no barrier, in 6, where barriers averaged 1.0 eV. Six slower ones hadn't ended, and neither search can find a mechanism that wasn't among its routes.", "On our structures, mostly of non-metals, VASP's single points repeated 133 of r²SCAN+rVV10's barriers to 0.008 eV on average (1% of their mean size), and 159 reaction energies to 0.012 eV (1%). A finer k-mesh moved such values by under 0.01 eV on average (under 1%), and by 0.17 eV at most.", "Energies are electronic ones, extrapolated to no smearing, with no zero-point, thermal or entropy terms and no spin–orbit coupling. They hold for this slab and coverage, and the slab's size wasn't varied for this case."], "doubts": ["Some of these results are doubtful; see the notes after them."], "reacting_bonds": {"site_and_mechanism": "the two bonded atoms swap places directly, with no adatom or vacancy to help"}, "outcome": "9 saddles were found on the path.", "values": [{"quantity": "barrier", "definition": "The energy of saddle 4 less that of the surface before the step. It's the path's largest rise from a minimum to a later saddle. The path itself starts 0.17 eV above the latter, and no barrier between those two was calculated.", "eV": {"r²SCAN+rVV10": 1.32, "HSE06-D3(BJ)": 1.37, "rev-vdW-DF2": 1.36, "RPBE": 1.42}, "agreement": "The slab's 3 methods with dispersion span 0.05 eV, or 4% of r²SCAN+rVV10's value.", "zero_point_term_to_add_eV": {"r²SCAN+rVV10": -0.01}}, {"quantity": "reverse barrier", "definition": "The energy of saddle 4 less that of intermediate 8. It's the largest such rise on the way back from the path's end.", "eV": {"r²SCAN+rVV10": 1.95, "HSE06-D3(BJ)": 2.01, "rev-vdW-DF2": 1.88, "RPBE": 1.94}, "agreement": "The slab's 3 methods with dispersion span 0.13 eV, or 7% of r²SCAN+rVV10's value.", "zero_point_term_to_add_eV": {"r²SCAN+rVV10": -0.04}}, {"quantity": "reaction energy", "definition": "The energy of the path's end less that of the surface before the step. It's negative where the step releases energy. The product is the minimum in which this path ends, and may not be the lowest.", "eV": {"r²SCAN+rVV10": -0.61, "HSE06-D3(BJ)": -0.63, "rev-vdW-DF2": -0.49, "RPBE": -0.46}, "agreement": "The slab's 3 methods with dispersion agree on the sign, and span 0.14 eV, or 23% of r²SCAN+rVV10's value. RPBE, without dispersion, has the same sign as r²SCAN+rVV10.", "zero_point_term_to_add_eV": {"r²SCAN+rVV10": 0.03}}], "notes": ["No rate is given, since the barrier or the vibrations that were calculated don't support one.", "HSE06-D3(BJ)'s values are less sure, since the program warned of the surface before the step, saddle 1, intermediate 1, saddle 2, intermediate 2, saddle 3, saddle 4, saddle 5, saddle 6, saddle 7, saddle 8, saddle 9 and the path's end (dispersion reference change, gap may close).", "rev-vdW-DF2's values are less sure, since the program warned of saddle 7 and saddle 8 (unconfirmed state).", "In rev-vdW-DF2 the atoms' moments differ much from r²SCAN+rVV10's in saddle 6.", "RPBE's values are less sure, since the program warned of saddle 7 and saddle 8 (unconfirmed state)."], "states": {"about": "All of these are r²SCAN+rVV10's, unless a key names another method. An atom's number is its place in the cell, and a bonded neighbour is any atom within about 1.3 times the sum of the covalent radii, which at a saddle can be a mere contact. Energies count from the surface before the step, with any arriving gas far away. An imaginary wavenumber is from DFT's curvature along a direction that the optimiser's model gave, so its size is a lower limit. Bader's charges are left out where their basins were doubtful, and on a slab with covalent bonds between like atoms, where their signs can mislead. Löwdin's are on another scale, and are too positive by the electrons that their orbitals miss, as their mean shows. Atoms' moments are Hirshfeld's. A slab's gap and edges are those of the whole thin slab at its k-points, surface states and underside included, so they aren't the material's own. Those points omit Γ, so they can overstate even the slab's gap, and serve only to compare states. The dipole is the whole cell's, and is positive where its positive end is on top.", "in_order": [{"state": "the surface before the step", "is": "a minimum", "energy_eV": 0.0, "bonded_neighbours_Å": {"C23": "Si11 1.94, Si7 1.95, Si38 2.05, Si39 2.06", "Si11": "C23 1.94, Si12 2.31, Si27 2.40"}, "loewdin_charges_e": {"C23": -0.81, "Si11": 0.45, "mean of all atoms": 0.04}, "gap_eV": {"r²SCAN+rVV10": 0.27, "HSE06-D3(BJ)": 0.58}, "band_edges_from_the_vacuum_eV": {"r²SCAN+rVV10": {"highest_filled": -5.1, "lowest_empty": -4.83}, "HSE06-D3(BJ)": {"highest_filled": -5.23, "lowest_empty": -4.65}}, "dipole_e_Å": -0.31}, {"state": "the path's start", "is": "a minimum", "energy_eV": 0.17}, {"state": "saddle 1", "is": "a saddle", "energy_eV": 0.22, "imaginary_wavenumber_per_cm": 112, "bonded_neighbours_Å": {"C23": "Si7 1.94, Si11 1.96, Si39 2.03, Si38 2.04", "Si11": "C23 1.96, Si12 2.25, Si27 2.38"}, "loewdin_charges_e": {"C23": -0.81, "Si11": 0.27, "mean of all atoms": 0.04}, "moments_muB": {"cell": 0.0, "Si11": -0.4, "Si12": 0.3, "Si4": 0.16}, "gap_eV": {"r²SCAN+rVV10": 0.13, "HSE06-D3(BJ)": 0.41}, "dipole_e_Å": -0.27}, {"state": "intermediate 1", "is": "a minimum", "energy_eV": 0.12, "bonded_neighbours_Å": {"C23": "Si11 1.93, Si7 1.93, Si38 2.05, Si39 2.09", "Si11": "C23 1.93, Si12 2.32, Si27 2.39"}, "loewdin_charges_e": {"C23": -0.81, "Si11": 0.46, "mean of all atoms": 0.04}, "gap_eV": {"r²SCAN+rVV10": 0.14, "HSE06-D3(BJ)": 0.45}, "dipole_e_Å": -0.31}, {"state": "saddle 2", "is": "a saddle", "energy_eV": 0.11, "imaginary_wavenumber_per_cm": 84, "bonded_neighbours_Å": {"C23": "Si11 1.93, Si7 1.94, Si38 2.05, Si39 2.09", "Si11": "C23 1.93, Si12 2.33, Si27 2.39"}, "loewdin_charges_e": {"C23": -0.81, "Si11": 0.47, "mean of all atoms": 0.04}, "moments_muB": {"cell": 0.0, "Si3": 0.32, "Si4": -0.31}, "gap_eV": {"r²SCAN+rVV10": 0.16, "HSE06-D3(BJ)": 0.45}, "dipole_e_Å": -0.29}, {"state": "intermediate 2", "is": "a minimum", "energy_eV": 0.0, "bonded_neighbours_Å": {"C23": "Si11 1.94, Si7 1.95, Si38 2.05, Si39 2.06", "Si11": "C23 1.94, Si12 2.31, Si27 2.40"}, "loewdin_charges_e": {"C23": -0.81, "Si11": 0.45, "mean of all atoms": 0.04}, "gap_eV": {"r²SCAN+rVV10": 0.27, "HSE06-D3(BJ)": 0.58}, "dipole_e_Å": -0.31}, {"state": "saddle 3", "is": "a saddle", "energy_eV": 1.29, "imaginary_wavenumber_per_cm": 104, "bonded_neighbours_Å": {"C23": "Si11 1.84, Si39 1.90, Si38 2.05, Si59 2.35", "Si11": "C23 1.84, Si12 2.31, Si27 2.33, Si43 2.71"}, "loewdin_charges_e": {"C23": -0.77, "Si11": 0.51, "mean of all atoms": 0.04}, "gap_eV": {"r²SCAN+rVV10": 0.23, "HSE06-D3(BJ)": 0.53}, "dipole_e_Å": -0.38, "other_bonds_since_the_reactants": "Si8–Si39 and C23–Si59 formed, and Si7–C23 and Si39–Si59 parted"}, {"state": "intermediate 3", "is": "a minimum", "energy_eV": 1.29, "other_bonds_since_the_reactants": "Si8–Si39 and C23–Si59 formed, and Si7–C23 and Si39–Si59 parted"}, {"state": "saddle 4", "is": "a saddle", "energy_eV": 1.32, "imaginary_wavenumber_per_cm": 110, "bonded_neighbours_Å": {"C23": "Si11 1.86, Si39 1.90, Si38 2.13, Si59 2.16", "Si11": "C23 1.86, Si27 2.32, Si12 2.33, Si43 2.71"}, "loewdin_charges_e": {"C23": -0.78, "Si11": 0.52, "mean of all atoms": 0.04}, "moments_muB": {"cell": 0.0, "Si16": 0.37, "Si15": -0.33}, "gap_eV": {"r²SCAN+rVV10": 0.2, "HSE06-D3(BJ)": 0.47}, "dipole_e_Å": -0.34, "other_bonds_since_the_reactants": "Si8–Si39 and C23–Si59 formed, and Si7–C23 and Si39–Si59 parted"}, {"state": "intermediate 4", "is": "a minimum", "energy_eV": 1.21, "other_bonds_since_the_reactants": "Si8–Si39 and C23–Si59 formed, and Si7–C23 and Si39–Si59 parted"}, {"state": "saddle 5", "is": "a saddle", "energy_eV": 1.29, "imaginary_wavenumber_per_cm": 99, "bonded_neighbours_Å": {"C23": "Si11 1.85, Si39 1.87, Si59 1.98", "Si11": "C23 1.85, Si27 2.33, Si12 2.34, Si43 2.74"}, "loewdin_charges_e": {"C23": -0.78, "Si11": 0.53, "mean of all atoms": 0.04}, "gap_eV": {"r²SCAN+rVV10": 0.32, "HSE06-D3(BJ)": 0.66}, "dipole_e_Å": -0.38, "other_bonds_since_the_reactants": "Si8–Si39 and C23–Si59 formed, and Si7–C23, C23–Si38 and Si39–Si59 parted"}, {"state": "intermediate 5", "is": "a minimum", "energy_eV": 1.1, "other_bonds_since_the_reactants": "Si8–Si39 and C23–Si59 formed, and Si7–C23, C23–Si38 and Si39–Si59 parted"}, {"state": "saddle 6", "is": "a saddle", "energy_eV": 1.25, "imaginary_wavenumber_per_cm": 145, "bonded_neighbours_Å": {"C23": "Si11 1.81, Si39 1.85, Si59 1.87", "Si11": "C23 1.81, Si27 2.34, Si12 2.35, Si43 2.90"}, "loewdin_charges_e": {"C23": -0.79, "Si11": 0.49, "mean of all atoms": 0.04}, "moments_muB": {"cell": 0.0, "Si38": -0.39, "Si12": 0.29, "C23": 0.18}, "gap_eV": {"r²SCAN+rVV10": 0.28, "HSE06-D3(BJ)": 0.61}, "dipole_e_Å": -0.32, "other_bonds_since_the_reactants": "Si8–Si39 and C23–Si59 formed, and Si7–C23, C23–Si38 and Si39–Si59 parted"}, {"state": "intermediate 6", "is": "a minimum", "energy_eV": 0.05, "other_bonds_since_the_reactants": "Si8–Si39, Si11–Si38, Si12–C23 and C23–Si59 formed, and Si7–C23, C23–Si38 and Si39–Si59 parted"}, {"state": "saddle 7", "is": "a saddle", "energy_eV": 1.05, "imaginary_wavenumber_per_cm": 334, "bonded_neighbours_Å": {"C23": "Si11 1.86, Si59 1.94, Si12 1.98, Si39 2.40", "Si11": "C23 1.86, Si7 2.33, Si38 2.39, Si39 2.44"}, "loewdin_charges_e": {"C23": -0.74, "Si11": 0.45, "mean of all atoms": 0.04}, "moments_muB": {"cell": 0.0, "Si16": -0.24, "Si3": -0.2, "Si10": 0.15, "Si5": 0.15}, "gap_eV": {"r²SCAN+rVV10": 0.25, "HSE06-D3(BJ)": 0.37}, "dipole_e_Å": -0.3, "other_bonds_since_the_reactants": "Si7–Si11, Si8–Si39, Si11–Si38, Si12–C23, Si16–Si43 and C23–Si59 formed, and Si7–C23, Si11–Si12, Si11–Si27, C23–Si38 and Si39–Si59 parted"}, {"state": "intermediate 7", "is": "a minimum", "energy_eV": 0.3, "other_bonds_since_the_reactants": "Si7–Si11, Si8–Si39, Si11–Si38, Si12–C23, C23–Si27 and C23–Si59 formed, and Si7–C23, Si11–Si12, Si11–Si27, C23–Si38, C23–Si39 and Si39–Si59 parted"}, {"state": "saddle 8", "is": "a saddle", "energy_eV": 0.43, "imaginary_wavenumber_per_cm": 160, "bonded_neighbours_Å": {"C23": "Si11 1.89, Si27 1.89, Si12 1.95, Si59 2.29", "Si11": "C23 1.89, Si7 2.37, Si38 2.40, Si39 2.41"}, "loewdin_charges_e": {"C23": -0.8, "Si11": 0.4, "mean of all atoms": 0.04}, "moments_muB": {"cell": 0.0, "Si5": 0.15, "Si13": 0.15, "Si10": 0.14, "Si2": 0.14}, "gap_eV": {"r²SCAN+rVV10": 0.3, "HSE06-D3(BJ)": 0.41}, "dipole_e_Å": -0.24, "other_bonds_since_the_reactants": "Si7–Si11, Si8–Si39, Si11–Si38, Si12–C23, Si16–Si43, C23–Si27 and C23–Si59 formed, and Si7–C23, Si11–Si12, Si11–Si27, C23–Si38 and C23–Si39 parted"}, {"state": "intermediate 8", "is": "a minimum", "energy_eV": -0.63, "bonded_neighbours_Å": {"C23": "Si12 1.81, Si11 1.90, Si27 1.90", "Si11": "C23 1.90, Si39 2.36, Si38 2.46, Si7 2.47"}, "loewdin_charges_e": {"C23": -0.81, "Si11": 0.38, "mean of all atoms": 0.04}, "gap_eV": {"r²SCAN+rVV10": 0.28, "HSE06-D3(BJ)": 0.6}, "dipole_e_Å": -0.27, "other_bonds_since_the_reactants": "Si7–Si11, Si11–Si38, Si12–C23 and C23–Si27 formed, and Si7–C23, Si11–Si12, Si11–Si27, C23–Si38 and C23–Si39 parted"}, {"state": "saddle 9", "is": "a saddle", "energy_eV": -0.6, "imaginary_wavenumber_per_cm": 71, "bonded_neighbours_Å": {"C23": "Si12 1.81, Si27 1.88, Si11 1.89", "Si11": "C23 1.89, Si39 2.38, Si7 2.40, Si38 2.46"}, "loewdin_charges_e": {"C23": -0.84, "Si11": 0.38, "mean of all atoms": 0.04}, "moments_muB": {"cell": 0.0, "Si8": -0.31, "Si7": 0.27}, "gap_eV": {"r²SCAN+rVV10": 0.25, "HSE06-D3(BJ)": 0.53}, "dipole_e_Å": -0.22, "other_bonds_since_the_reactants": "Si7–Si11, Si11–Si38, Si12–C23 and C23–Si27 formed, and Si7–C23, Si11–Si12, Si11–Si27, C23–Si38 and C23–Si39 parted"}, {"state": "the path's end", "is": "a minimum", "energy_eV": -0.61, "bonded_neighbours_Å": {"C23": "Si12 1.81, Si11 1.88, Si27 1.88", "Si11": "C23 1.88, Si7 2.39, Si39 2.40, Si38 2.47"}, "loewdin_charges_e": {"C23": -0.84, "Si11": 0.37, "mean of all atoms": 0.04}, "gap_eV": {"r²SCAN+rVV10": 0.26, "HSE06-D3(BJ)": 0.58}, "dipole_e_Å": -0.24, "other_bonds_since_the_reactants": "Si7–Si11, Si11–Si38, Si12–C23 and C23–Si27 formed, and Si7–C23, Si11–Si12, Si11–Si27, C23–Si38 and C23–Si39 parted"}]}, "structures": {"about": "Positions in Å of the reacting groups and the atoms that hold them, with the vacuum along +z. The slab is periodic in its plane, so two bonded atoms may be printed a cell apart. The minima and saddles are r²SCAN+rVV10's.", "the path's start": "Si7 8.88 4.25 13.80; Si11 8.47 7.44 14.63; Si12 10.80 7.86 14.22; C23 8.13 5.94 13.30; Si27 7.99 9.62 13.61; Si38 6.30 5.93 12.44; Si39 9.74 6.09 12.13; Si43 9.87 9.93 12.12; Si59 9.83 7.99 10.80", "saddle 1": "Si7 8.92 4.24 13.83; Si11 8.68 7.56 14.26; Si12 10.92 7.83 14.31; C23 8.16 5.94 13.28; Si27 7.98 9.73 13.56; Si38 6.30 5.93 12.44; Si39 9.81 6.04 12.11; Si43 9.88 9.92 12.08; Si59 9.86 7.97 10.79", "saddle 2": "Si7 8.91 4.26 13.91; Si11 8.94 7.62 13.88; Si12 11.06 7.82 14.81; C23 8.19 5.94 13.27; Si27 7.96 9.78 13.56; Si38 6.31 5.93 12.44; Si39 9.88 5.93 12.05; Si43 9.89 9.92 12.11; Si59 9.86 7.94 10.82", "saddle 3": "Si7 8.73 4.05 14.72; Si11 9.05 7.91 13.61; Si12 11.08 7.85 14.70; C23 8.37 6.56 12.55; Si27 7.89 9.93 13.62; Si38 6.40 6.10 12.24; Si39 9.60 5.12 12.74; Si43 9.89 10.03 12.14; Si59 9.58 7.90 11.05", "saddle 4": "Si7 8.75 4.09 14.69; Si11 9.03 7.92 13.73; Si12 11.09 7.82 14.82; C23 8.48 6.65 12.49; Si27 7.90 9.95 13.62; Si38 6.43 6.13 12.23; Si39 9.64 5.16 12.72; Si43 9.85 9.96 12.14; Si59 9.55 7.86 11.05", "saddle 5": "Si7 8.74 4.14 14.64; Si11 9.10 8.04 13.82; Si12 11.17 7.87 14.90; C23 8.79 6.83 12.46; Si27 8.00 10.08 13.61; Si38 6.19 6.07 12.25; Si39 9.70 5.21 12.71; Si43 9.87 10.01 12.08; Si59 9.63 7.91 11.02", "saddle 6": "Si7 8.71 4.25 14.63; Si11 8.99 8.02 13.91; Si12 11.17 7.86 14.79; C23 9.38 7.00 12.47; Si27 8.00 10.11 13.55; Si38 5.97 5.97 12.39; Si39 9.75 5.20 12.70; Si43 9.90 10.08 12.08; Si59 9.82 8.02 10.95", "saddle 7": "Si7 8.86 4.22 14.41; Si11 8.03 6.10 13.32; Si12 10.51 7.85 14.39; C23 9.26 7.43 12.92; Si27 8.07 9.61 13.55; Si38 5.87 5.96 12.29; Si39 10.15 5.25 12.47; Si43 9.92 10.27 12.16; Si59 9.69 8.10 11.14", "saddle 8": "Si7 8.79 4.23 14.37; Si11 8.02 6.26 13.41; Si12 10.52 7.92 14.61; C23 8.91 7.92 13.49; Si27 8.02 9.58 13.42; Si38 5.88 5.98 12.35; Si39 9.99 5.45 12.26; Si43 9.98 10.37 12.25; Si59 9.71 7.93 11.35", "saddle 9": "Si7 8.81 4.12 14.43; Si11 8.14 6.26 13.59; Si12 10.63 7.96 14.20; C23 8.82 7.93 14.14; Si27 8.13 9.59 13.60; Si38 5.97 5.99 12.45; Si39 9.90 5.92 12.02; Si43 9.91 9.94 12.02; Si59 9.88 7.93 10.78", "the path's end": "Si7 8.98 4.14 14.33; Si11 8.14 6.26 13.60; Si12 10.65 7.92 14.22; C23 8.84 7.92 14.14; Si27 8.14 9.58 13.60; Si38 5.98 5.99 12.45; Si39 9.91 5.91 12.02; Si43 9.91 9.92 12.02; Si59 9.87 7.92 10.78"}, "notes_on_the_results": {"doubts": ["As relaxed, the path's start differs from the surface as it was built and described: it has gained 1 Si–Si bond.", "In at least one state a bare dimer is flat, with opposed spins, where the clean face's are buckled. ", "The search met a form of the surface 0.17 eV below the one that it began from, and energies count from the lower. A state that doesn't share that form may be too high by about as much.", "A lower electronic state turned up at intermediate 5 and intermediate 7, and was relaxed there. The path itself was followed in a higher one.", "The single point of saddle 1, whose energy is the one used, lies 0.09 eV below the run that made its structure, so the two are probably in different electronic states.", "The single point of saddle 2 has a force of 0.40 eV/Å, where the run that made its structure had 0.03. That run had no spin, and the single point has moments.", "The single point of saddle 4 has a force of 0.50 eV/Å, where the run that made its structure had 0.02. That run had no spin, and the single point has moments.", "The single point of saddle 6, whose energy is the one used, lies 0.06 eV below the run that made its structure, so the two are probably in different electronic states.", "The single point of saddle 7, whose energy is the one used, lies 0.14 eV below the run that made its structure, so the two are probably in different electronic states.", "The program warned of the electronic state or energy of intermediate 7 (unconfirmed state).", "The single point of saddle 8, whose energy is the one used, lies 0.10 eV below the run that made its structure, so the two are probably in different electronic states.", "The single point of saddle 9 has a force of 0.31 eV/Å, where the run that made its structure had 0.02. That run had no spin, and the single point has moments."]}, "run_times": ["r²SCAN+rVV10 relaxation in our DFT code, with the learned potential PET-MAD choosing the steps, 7 runs (144 atoms): 91 to 549 s each on 16 vCPUs (AMD EPYC, Intel Xeon).", "r²SCAN+rVV10 single point in our DFT code, with a search for lower electronic states, 26 runs (144 atoms): 141 to 647 s each on 16 vCPUs (AMD EPYC).", "search for the step's paths with the learned potential PET-MAD and D3(BJ) (144 atoms): 4,742 s on 16 vCPUs (AMD EPYC).", "r²SCAN+rVV10 search for saddles and their ends in our DFT code, with the learned potential PET-MAD choosing the steps, 2 runs (144 atoms): 7,438 to 43,747 s each on 16 vCPUs (AMD EPYC).", "rev-vdW-DF2 single point in our DFT code, with a search for lower electronic states (144 atoms): 121 s on 16 vCPUs (AMD EPYC).", "RPBE single point in our DFT code, with a search for lower electronic states (144 atoms): 133 s on 16 vCPUs (AMD EPYC).", "HSE06-D3(BJ) single point in our DFT code, with a search for lower electronic states (144 atoms): 19 s on one H200.", "rev-vdW-DF2 single points on 13 structures in our DFT code, with a search for lower electronic states (144 atoms): 3,041 s on 16 vCPUs (AMD EPYC).", "RPBE single points on 13 structures in our DFT code, with a search for lower electronic states (144 atoms): 1,538 s on 16 vCPUs (AMD EPYC).", "HSE06-D3(BJ) single points on 13 structures in our DFT code, with a search for lower electronic states (144 atoms): 271 s on one H200.", "r²SCAN+rVV10 force constants by finite differences in our DFT code, 14 runs (144 atoms): 413 to 950 s each on 16 vCPUs (AMD EPYC, Intel Xeon)."]}